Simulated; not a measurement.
{"formula": "RuSi", "space_group": "P2_13", "property": "point defect", "of": {"defect": "Ge on Si's site"}, "method": {"name": "r²SCAN supercell at one k-point, searched from several starting structures in PBEsol, corrected for its size, and set against HSE06's band edges, with the energies of the states that are stable or nearly so from a larger supercell of 160 atoms", "program": "VASP 6.6.1, with our DFT code for the band edges and the permittivity, and pydefect 0.10.1 for the correction", "known_error": "This sort of defect wasn't checked systematically, but donors' levels deeper than 0.1 eV were 0.4 eV from measured ones on average, and anion vacancies' 0.6 eV; formation energies were 0.5 eV off for Schottky and Frenkel pairs, nearly all in halides, and a like calculation of neutral oxygen vacancies was 0.8 eV off; those tests had no larger supercell."}, "notes": ["Charges from +2 to −2 were calculated, in a supercell of 72 atoms whose images lie 10.5 Å apart. There, at one mean-value k-point, away from Γ, VASP relaxed 17 defect structures with PBEsol, and then, with r²SCAN, the best at each charge that the defect held. A relaxation stops, often at its first step in the second functional, once it is predicted to gain under 4 meV more in the first or 8 meV in the second, and that gain is counted. One that runs out of steps may have up to 50 meV left. The size correction (after Kumagai and Oba) uses a static permittivity of 46, from our DFT code's perturbation theory with r²SCAN. That functional gives this crystal a direct gap of only 0.40 eV, so the permittivity is a rough one, from a coarse k-mesh that avoids the points of high symmetry.", "An electron that might trap itself beside it wasn't sought. Only the nearest neighbours are listed, so longer bonds may be left out.", "The remaining notes are on the crystal's structure and ground state.", "In an intermetallic compound, boride, carbide or silicide of a transition metal, the gap in r²SCAN can be too wide as well as too narrow."], "structure": {"cell": {"a": 4.705}, "sites": [["Ru", "4a", 0.1207, 0.1207, 0.1207], ["Si", "4a", 0.4125, 0.4125, 0.4125]], "relaxed_in": "r²SCAN", "starting_structure": "a calculated one from the Materials Project"}, "values": {"host_band_gap_eV": 0.74, "stable_charges": [0], "transition_levels": [], "formation_energy_with_fermi_level_at_valence_band_top_eV": {"0": 0.12}, "formation_energy_with_fermi_level_in_mid_gap_eV": 0.12, "growth_for_these_energies": {"favours_the_defect": "most", "chemical_potentials_from_elements_at_0_K_eV": {"Ge": -0.54, "Si": -1.32}, "in_equilibrium_with": ["elemental Ru", "solid Ru₂Ge₃ from the Materials Project"]}}, "ground_state": {"method": "r²SCAN", "program": "our DFT code", "energy_above_hull_meV_per_atom": 0, "magnetic_order": "none"}, "notes_on_the_results": {"notes": ["Aligned by the mean electrostatic potential, HSE06's valence-band top lies 0.29 eV below r²SCAN's, and its conduction-band bottom 0.16 eV above r²SCAN's, whose gap is 0.29 eV with the supercell's settings. Unless it is said below, a deep level stays put while those edges move, so its depth changes by that edge's shift.", "With r²SCAN, VASP also relaxed the states that are stable or nearly so in a larger supercell, of 160 atoms whose images lie 14.1 Å apart, and corrected them likewise. That changed their energies by 0.00 eV at 0. The results include those changes, while the structures and any other state's energy are the first cell's. Counting from the valence-band top, the first cell alone gave no level in the gap.", "The defect is neutral at every Fermi level, with no level in the gap.", "At a charge of 0, it has 7 Ru at 2.43 to 2.71 Å and 6 Si at 2.94 Å, where Si had 7 Ru at 2.38 to 2.70 Å and 6 Si at 2.92 Å."]}, "run_times": {"this_property": ["Our DFT code, r²SCAN single point (8 atoms, 5×5×5 k-mesh): 2 s on 4 vCPUs (AMD EPYC).", "Our DFT code, HSE06 single point with band energies, 3 runs (8 atoms, 128 k-points): from 31 s (bands at 3 k-points) to 77 s (bands at 10 k-points) on 16 vCPUs (AMD EPYC), summing to 3.0 min.", "Our DFT code, r²SCAN single point with band energies (8 atoms, 250 k-points, bands at 4 k-points): 3 s on 4 vCPUs (AMD EPYC).", "Our DFT code, r²SCAN DFPT permittivity and Born charges with their ground state (8 atoms, 5×5×5 k-mesh): 69 s on 4 vCPUs (AMD EPYC).", "Our DFT code, r²SCAN DFPT Γ-point phonons with their ground state (8 atoms, 5×5×5 k-mesh): 4.8 min on 4 vCPUs (AMD EPYC).", "pydefect, finite-size charge corrections, 16 runs: 2 s each on 4 vCPUs (AMD EPYC), summing to 32 s.", "Its runs, timed or not, include those on the perfect crystal, and any on an element, but not those behind its hull of competing phases."]}}